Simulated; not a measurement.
{"formula": "Fr2LiMn3F12", "space_group": "R-3", "property": "magnetic ordering temperature, exchange couplings and magnons", "method": {"name": "r²SCAN+U (U = 1.7 eV on Mn) fit to collinear orders' energies, with a classical Monte Carlo", "program": "The DFT code and UppASD 6.0.2", "known_error": "On oxides and fluorides with a U it was mostly too low, and came within a quarter of the measured ordering temperature for 7 of 9 in our first test but only 1 of 11 in a second, where it gave 0.1 to 2 times the measured one, and it was far too high for a ferromagnetic iodide."}, "notes": ["These values belong to the calculated collinear order, which may well not be the real one, and another order would have others.", "The couplings are from the energies of collinear orders, with the relaxed crystal held. 14 runs were made, in cells of up to 36 atoms. The k-meshes have 18 to 50 points.", "The Curie–Weiss temperature is much rougher than an ordering temperature, and can have the wrong sign where couplings compete.", "A coupling's neighbours are the number of such pairs that an atom of its first site has, on average.", "With the same couplings, quantum spins S would have mean-field and Curie–Weiss temperatures (S + 1)/S times as large as these classical ones.", "With a U the couplings and magnons may still be too strong. Classical spins order too low, which can hide that in the temperature.", "The values leave out spin–orbit coupling.", "The remaining notes are on the crystal's structure and ground state.", "Nearly all the compounds of Fr from which the hull is built are copies of like elements' compounds, so a missing competing phase is likelier than usual.", "In our tests on five chlorides and bromides, the gap in r²SCAN with a U was up to 1.5 eV too narrow. We have tested no fluoride, whose gap may be several eV too narrow.", "r²SCAN+U can choose the wrong magnetic order, or give one to a crystal that really has none."], "caution": "The crystal's structure or ground state is in some doubt; see the notes after the results.", "structure": {"cell": {"a": 7.505, "c": 17.342}, "sites": [["Fr", "6c", 0, 0, 0.37], ["Li", "3a", 0, 0, 0], ["Mn", "9d", 0.5, 0, 0.5], ["F", "18f", 0.0751, 0.5248, 0.6013], ["F", "18f", 0.0774, 0.557, 0.8586]], "relaxed_in": "r²SCAN+U (U = 1.7 eV on Mn)", "starting_structure": "a guess, made by putting other elements into another crystal's structure, with its cell estimated from like compounds, by learned potentials and a fit to DFT's volumes"}, "values": {"curie_temperature_K": 22, "mean_field_temperature_K": 40, "curie_weiss_temperature_K": 40, "model_keeps_the_order": true, "magnon_bandwidth_meV": 7.8, "spin_wave_stiffness_meV_Å2": 9.7, "exchange_stiffness_pJ_per_m": 0.16, "mean_spins_with_what_they_induce_μB": {"Mn": 4.0}, "chief_couplings": [{"pair": "Mn–Mn", "distance_Å": 3.75, "neighbours": 4, "J_meV": 2.37}, {"pair": "Mn–Mn", "distance_Å": 6.17, "neighbours": 4, "J_meV": 0.07}, {"pair": "Mn–Mn", "distance_Å": 6.5, "neighbours": 4, "J_meV": 0.14}, {"pair": "Mn–Mn", "distance_Å": 7.51, "neighbours": 2, "J_meV": -0.05}]}, "ground_state": {"method": "r²SCAN+U", "program": "dft", "energy_above_hull_meV_per_atom": 0, "magnetic_order": "ferromagnetic", "kind_of_order_is_decided_in_this_method": false}, "notes_on_the_results": {"notes": ["They are fitted to E = −Σ J e·e over pairs of unit vectors, so a positive J favours parallel spins. There are 7 couplings, out to 7.5 Å, which take in those of longer bonds. Of the couplings, 3 are too small to tell from none, and taken as none. The fit has no separate term for 2 bonds within that reach, the shortest at 7.51 Å, so their couplings are either missing or taken in by others. The fit misses the energies by 0.03 meV per spin, where those energies span 6.9 meV per spin.", "All of one atom's couplings add up to: Mn +10.2 meV.", "In the model this order is stable against every small turn, so no spiral, canting or other order lies lower.", "The magnons are from linear spin-wave theory without anisotropy. Their stiffness is the geometric mean of three principal values that run from 2.5 to 19 meV Å².", "The remaining notes are on the crystal's structure and ground state.", "The magnetic order is undecided, since the lowest states are too close to rank with confidence.", "The gap depends on the order: in r²SCAN+U and on the same k-points, another state, with opposed spins and no net moment, has a gap that is 0.12 eV wider."]}, "run_times": {"this_property": ["r²SCAN+U single point, 13 runs (spin-polarised): from 26 s (18 atoms, 50 k-points) to 1.8 min (36 atoms, 18 k-points) on 16 vCPUs, summing to 11 min.", "r²SCAN+U single point (18 atoms, 50 k-points, spin-polarised): 52 s on 4 vCPUs (Intel Xeon).", "UppASD, classical Heisenberg Monte Carlo temperature scan with the model's ground state and spin waves (3 spins and 21 couplings per cell, supercells of some thousands of spins): 22 s on 16 vCPUs (AMD EPYC).", "Together these used 3.2 vCPU-hours."]}}